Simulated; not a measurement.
{"formula": "Mg2NiO3", "space_group": "C2/m", "property": "surface energy and band edges", "of": {"face": "(1 1 1)", "termination": "MgNiO2, with Mg2O2 at 0.94 Å beneath it as cut"}, "method": {"name": "r²SCAN+U (U = 2.4 eV on Ni) on a slab, with HSE06 for the band edges that are marked so", "program": "dft", "known_error": "Magnets with a gap are untested, and on ten faces of other crystals ionisation energies were on average 0.8 eV too low in r²SCAN and 0.4 eV off in HSE06, and up to 1.7 and 1.1 too low. No slab in those tests had a U."}, "notes": ["The slab was started in the crystal's magnetic order, and no other was tried at the face.", "The band edges are the crystal's own, and leave out the face's states in the gap.", "The moments are sizes, for each element's outermost atoms, however deep those lie. Each is within a sphere whose radius is about 0.4 of its atom's shortest bond, so a change in that bond at the face changes the value by that alone.", "The cut breaks 20.3 Mg–O (2.09 to 2.10 Å) and 10.2 Ni–O (2.11 Å) bonds per nm², for the two new faces together.", "With a U, the d or f electrons at a face may have several states, and no other was sought.", "The slab is bare and stoichiometric. A learned potential (PET-OMat) chose its cut and starting positions, from which r²SCAN+U relaxed it, with its middle held. A reconstruction may have been missed.", "The remaining notes are on the crystal's structure and ground state.", "In our tests on oxides of divalent Mn or Ni, the gap in r²SCAN with a U was mostly too narrow, by up to 1.8 eV.", "r²SCAN+U can choose the wrong magnetic order, or give one to a crystal that really has none."], "values": {"surface_energy_J_per_m2": 1.83, "ionisation_energy_eV": 5.42, "electron_affinity_eV": 1.31, "ionisation_energy_hse06_eV": 6.0, "electron_affinity_hse06_eV": 0.65, "gap_at_face_eV": 2.98, "filled_surface_states_above_valence_top_eV": 0.15, "empty_surface_states_below_conduction_bottom_eV": 0.98, "tensile_surface_stress_averaged_over_directions_N_per_m": 1.7, "outer_atoms_move_out_from_slab_middle_A": {"Mg": -0.08, "O": -0.01, "Ni": -0.09}, "moment_within_spheres_of_topmost_atoms_μB": {"Ni": 1.61}, "their_moment_within_spheres_in_the_crystal_μB": {"Ni": 1.69}}, "structure": {"cell": {"a": 5.144, "b": 8.91, "c": 5.127, "beta": 109.53}, "sites": [["Mg", "2a", 0, 0, 0], ["Mg", "2d", 0, 0.5, 0.5], ["Mg", "4g", 0, 0.3317, 0], ["Ni", "4h", 0, 0.1664, 0.5], ["O", "4i", 0.2524, 0, 0.7525], ["O", "8j", 0.25, 0.3341, 0.7524]], "relaxed_in": "r²SCAN+U (U = 2.4 eV on Ni)", "starting_structure": "a calculated one from the Alexandria database", "slab": {"atoms": 144, "thickness_A": 16.9, "surface_cell": {"a": 5.14, "b": 15.41, "gamma": 83.6}}}, "ground_state": {"method": "r²SCAN+U", "program": "dft", "energy_above_hull_meV_per_atom": 7, "magnetic_order": "antiferromagnetic"}, "run_times": {"this_property": ["The learned potential PET-OMat, first guess at the structure, which DFT may not use (24 atoms): 13 s on 4 vCPUs (Intel Xeon).", "The learned potential PET-OMat, screening and relaxations of candidate slabs, 5 runs: from 9 s (at most 96 atoms) to 2.1 min (at most 96 atoms, 7 faces) on 16 vCPUs (Intel Xeon), summing to 5.1 min.", "r²SCAN+U relaxation in a fixed cell, 6 runs (spin-polarised, cell with vacuum): from 39 s (120 atoms, 4 k-points, 4 steps) to 3.9 min (192 atoms, 4 k-points, 3 steps) on 16 vCPUs, summing to 13 min.", "r²SCAN+U single point, 12 runs (spin-polarised): from 11 s (24 atoms, 72 k-points) to 3.7 min (144 atoms, 8 k-points, cell with vacuum) on 16 vCPUs, summing to 17 min.", "r²SCAN+U single point with band energies, 3 runs (spin-polarised, cell with vacuum): from 7.5 min (192 atoms, 6 k-points, bands at 14 k-points) to 9.4 min (144 atoms, 8 k-points, bands at 22 k-points) on 16 vCPUs (Intel Xeon), summing to 25 min.", "r²SCAN+U single point with band energies, 2 runs (24 atoms, bands at 1 k-point, spin-polarised): 8 s (30 k-points) and 12 s (32 k-points) on 4 vCPUs (AMD EPYC).", "HSE06 single point with band energies (24 atoms, 30 k-points, bands at 8 k-points, spin-polarised): 1.7 min on 16 vCPUs (Intel Xeon).", "HSE06 single point, 3 runs (spin-polarised, cell with vacuum): from 5.8 min (120 atoms, 2 k-points) to 19 min (120 atoms, 4 k-points) on 16 vCPUs (Intel Xeon), summing to 36 min.", "Together these used 26 vCPU-hours.", "These runs were for 3 cuts of its faces together."]}}